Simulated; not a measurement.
{"formula": "La3InSe6", "space_group": "Cmc2_1", "property": "effective masses", "method": {"name": "r²SCAN+rVV10 without spin–orbit coupling or phonons, as the bare bands' conductivity masses, averaged over each edge's carriers at 300 K", "program": "The DFT code and BoltzTraP2 26.3.1", "known_error": "In our tests against HSE06 with spin–orbit coupling, r²SCAN's mean masses were 8% off for the electrons of 12 semiconductors and 13% off for the holes of nine, which were mostly too light."}, "notes": ["A carrier's mass is the harmonic mean over directions.", "The distance to the next band is the least at one k-point, among the states within 0.1 eV of the edge.", "Spin–orbit coupling on its heavy atoms can change the masses markedly.", "Coordinates of k are in the reciprocal axes of the conventional cell.", "The remaining notes are on the crystal's structure and ground state.", "The gap in r²SCAN+rVV10 is typically 20 to 30% too narrow, by our tests."], "caution": "The crystal's structure or ground state is in some doubt; see the notes after the results.", "structure": {"cell": {"a": 11.665, "b": 14.487, "c": 7.104}, "sites": [["La", "4a", 0, 0.0991, 0], ["La", "8b", 0.1852, 0.4011, 0.0869], ["In", "4a", 0, 0.3006, 0.6232], ["Se", "4a", 0, 0.2793, 0.2651], ["Se", "4a", 0, 0.4656, 0.7785], ["Se", "8b", 0.1617, 0.0293, 0.2925], ["Se", "8b", 0.1713, 0.2331, 0.8114]], "relaxed_in": "r²SCAN+rVV10", "starting_structure": "a calculated one from the Open Quantum Materials Database"}, "values": {"electron_mass_mₑ": 0.97, "electron_masses_by_direction_mₑ": {"along c": 0.51, "along b": 1.3, "along a": 2.8}, "electron_density_of_states_mass_mₑ": 2.0, "effective_density_of_conduction_states_at_300_K_per_cm3": 7.3e+19, "conduction_bottom_at": "near k = (0, 0, 0.39)", "distance_to_the_next_conduction_band_eV": 0.0, "hole_mass_mₑ": 0.97, "hole_masses_by_direction_mₑ": {"along a": 0.39, "along c": 2.0, "along b": 34}, "hole_density_of_states_mass_mₑ": 2.1, "effective_density_of_valence_states_at_300_K_per_cm3": 7.4e+19, "valence_top_at": "Γ", "distance_to_the_next_valence_band_eV": 0.03}, "ground_state": {"method": "r²SCAN+rVV10", "program": "dft", "energy_above_hull_meV_per_atom": 29, "magnetic_order": "none"}, "notes_on_the_results": {"notes": ["The remaining notes are on the crystal's structure and ground state.", "The crystal lies 29 meV per atom above another structure of this formula, one built by analogy with a form of Pr₃InSe₆, in space group Pnnm."]}, "run_times": {"this_property": ["r²SCAN+rVV10 single point with band energies, 6 runs (20 atoms, 16 k-points): from 19 s (bands at 24 k-points) to 3.4 min (bands at 320 k-points) on 16 vCPUs (AMD EPYC), summing to 13 min.", "BoltzTraP2, band interpolation and Boltzmann transport (20 atoms, 8 bands, 636 irreducible k-points): 13 s on 4 vCPUs (AMD EPYC).", "Together these used 3.5 vCPU-hours."]}}